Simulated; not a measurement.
{"film": "amorphous In–Ga–Zn oxide (In:Ga:Zn = 5:1:3)", "defect": "an oxygen vacancy", "method": "Plane-wave PAW DFT in VASP 6.6.1, with the potentials In_d, Ga_d_GW, Zn, O and H, at 450 eV, in a periodic amorphous cell of about 72 metal atoms, made self-consistent at the one k-point (¼, ¼, ¼). Each run begins with a rough one in PBEsol, which in a charged cell gives a BRMIX warning, as it starts from neutral atoms. Every run is a single point at a structure that r²SCAN relaxed in our DFT code, in a cell that a learned potential had quenched. A defect's structure is a minimum from a search about one site. It needn't be the lowest there, nor its charge the stable one. The cell has one defect for about 100 O, and a uniform background cancels any charge. Its O are matched to the perfect film's by the least movement, which also names any vacant site, and a distance from the defect is from the nearest of that site and its H. r²SCAN and LAK are meta-GGAs, and HSE06 is a screened hybrid. A shift is a core electron's binding energy, as XPS sees it, less its element's mean in the perfect cell. An initial-state shift has no hole, and is that of the depth of r²SCAN's 1s level, for the metals too. A shift with the hole comes from the cost in total energy of taking an electron from one atom's O 1s, In 3d, Ga 2p or Zn 2p shell and out of the cell, while the valence electrons relax, without spin, and the atoms and the other core electrons are held. That cost less the 1s level's depth is set against its mean over eight O, or two atoms of that metal, drawn at random from the perfect cell, and the difference is added to the initial-state shift. A defect's cell is aligned with the perfect one on the levels of the half of the atoms that lie furthest from the defect. The atoms described are any hydroxyl's O, the nearest metal to any H on metal and, where electrons are trapped, the nearby metal or pair of metals whose spheres gain most s electrons in r²SCAN. Beside an H, those must also match the metals that hold the electrons in our DFT code. If that leaves no O or no metal, the most changed one is added, which is that within 4 Å whose 1s level the defect moves most, up or down. In, Ga and Zn count as bonded to O within 2.65, 2.35 and 2.5 Å, and to H within 2.45, 2.2 and 2.25, and H to O within 1.3.", "film's_making": "The film is modelled by 6 cubic, periodic and stoichiometric cells of 168 atoms, with no surface and no hydrogen of their own. A learned potential cooled each from a melt, at 10 K/ps from 1,900 to 700 K, at no pressure. 2 more of this film's cells were dropped for beginning to crystallise. r²SCAN relaxed the cells to zero pressure, though a cube keeps a shear stress of about 1 GPa, and aged them: it put a vacancy (neutral, and +2) or a proton at each O, or a hydride beside each metal atom, relaxed, undid that and relaxed again, and kept any form that was over 0.04 eV lower with no O–O or metal–metal bond. A wider search can still find lower ones. A sputtered or ALD film isn't made so, and its structure may differ.", "known_errors": "An initial-state shift can have the wrong sign beside a defect: in our first 450 or so defects, r²SCAN's hole added 0.4 to 1.0 eV at a hydroxyl, and took 0.3 to 1.0 eV from a metal with trapped electrons, 0.2 ± 0.1 from a hydride's metal and 0.1 ± 0.2 from an O beside a vacancy. Beside a charged defect that was alone, with no free carriers, the shifts would be roughly 0.2 eV higher for each positive charge and lower for each negative one, which can be 100% of them, and that isn't added. The few drawn atoms leave the zero of the shifts with a hole unsure by about 0.04 eV, or 8% of a shift of 0.5 eV. In five defects' cells, a cutoff of 600 eV or four k-points moved r²SCAN's shifts by at most 0.01 eV, or 2% of their mean size. Between gases, such shifts were within about 5% of those of PySCF with all electrons, though each metal had only two or three gases. No larger cell was tried, and no second code has repeated a film.", "lab_check": "Against hydroxyls' measured O 1s shifts in eight crystalline hydroxides and oxyhydroxides, r²SCAN's were 14% (0.16 eV) off on average, mostly too small, which passes our bar of 25%. LAK's and HSE06's were 12% off. In amorphous InGaZnO₄, ZnGa₂O₄ and ZnAl₂O₄, seven separations of O 1s from a metal's line, less the same in that metal's own oxide, were 92% (0.23 eV) off in r²SCAN, which misses that bar, though the sources themselves scatter by 0.1 to 0.3 eV. The shifts of metal–metal bonds in GaSe and InSe had the right sign and were 33% too small, but are too few for a test. No shift at a vacancy or a hydride was checked.", "series": "XPS shifts: oxygen vacancies in amorphous In–Ga–Zn oxide (In:Ga:Zn = 5:1:3)", "cell": {"name": "cell 2, site 135", "atoms_with_no_defect": "In40 Ga8 Zn24 O96", "side_Å": 12.97, "film's_density_g/cm³": 6.31}, "charge": "+2", "metals_about_the_vacant_site_in_the_perfect_film": "In3Zn", "atoms_within_4_Å_of_the_defect_or_described_below,_by_their_numbers_in_this_cell,_xyz_in_Å": "the vacant site: 0.00 0.00 0.00; O 142: 1.14 1.42 -0.65; Zn 69: 0.47 0.03 2.06; In 26: -0.59 2.40 0.02; O 119: 1.01 -1.96 1.22; O 154: -1.68 -0.75 1.86; In 5: 0.99 0.67 -2.50; O 91: -0.39 1.94 2.04; O 102: 2.37 0.46 1.54; In 32: -1.03 -2.50 0.96; O 120: -2.41 1.47 -0.54; Zn 68: -3.01 0.45 1.00; O 132: 0.40 -1.29 -2.93; O 138: -0.85 1.51 -2.81; In 35: 2.96 -1.40 0.68; O 115: 2.96 -1.13 -1.39; O 163: -1.12 -3.19 -1.00; In 11: 2.95 2.09 0.12; O 110: 0.18 -0.37 3.94; Zn 48: 1.97 -2.42 -2.47; O 84: -2.89 -1.21 -2.45", "about_this_form": ["A wider search in r²SCAN has since found a lower form at this site and charge.", "The film doesn't go back once this defect is undone, so its changes include a lasting rearrangement."], "atoms": [{"line": "O 1s of atom 115", "is": "the most changed O within 4 Å", "neighbours_(and_how_many_O_each_metal_has)": "Ga at 1.84 Å (4 O), Zn at 1.94 Å (4 O), In at 2.08 Å (5 O)", "from_the_defect_Å": 3.46, "in_the_perfect_film": "Ga at 1.87 Å (4 O), Zn at 2.00 Å (4 O), In at 2.15 Å (5 O), In at 2.43 Å (6 O)", "moved_from_there_Å": 0.16, "initial-state_shift_in_r²SCAN_eV": 0.49, "of_which_the_change_from_the_perfect_film_eV": -0.4, "shift_with_the_hole_eV": {"r²SCAN": 0.61, "LAK": 0.64, "HSE06": 0.63}}, {"line": "Zn 2p of atom 48", "is": "the most changed metal within 4 Å", "neighbours": "O at 1.89, 1.94, 1.99 and 2.02 Å; nearest metal Ga at 3.05 Å", "from_the_defect_Å": 3.98, "in_the_perfect_film": "O at 1.87, 2.00, 2.00 and 2.00 Å; nearest metal Ga at 2.99 Å", "moved_from_there_Å": 0.06, "initial-state_shift_in_r²SCAN_eV": -0.02, "of_which_the_change_from_the_perfect_film_eV": -0.32, "shift_with_the_hole_eV": {"r²SCAN": -0.12, "LAK": -0.15, "HSE06": -0.1}}], "other_atoms_within_4_Å": {"columns": "the atom (and its neighbours), its distance from the defect in Å, its initial-state shift in r²SCAN, and the change in that from the perfect film, in eV", "rows": ["O 142 (In3, was In3Zn) 1.94 0.20 0.09", "Zn 69 (5 O, was 4 O) 2.12 -0.17 -0.30", "In 26 (5 O, was 6 O) 2.47 0.40 0.29", "O 119 (In3Zn, was In3) 2.52 -0.03 0.22", "O 154 (In2Zn2, was In3Zn) 2.61 0.15 0.10", "In 5 (4 O, was 6 O) 2.77 -0.04 -0.09", "O 91 (InZn3) 2.85 0.23 0.00", "O 102 (In3Zn) 2.86 -0.29 -0.25", "In 32 (5 O) 2.87 -0.06 0.06", "O 120 (In3Zn) 2.88 0.08 0.04", "Zn 68 (4 O) 3.20 -0.14 -0.01", "O 132 (In3Zn) 3.23 0.15 -0.07", "O 138 (In2Zn, was In3Zn) 3.30 -0.66 -0.26", "In 35 (5 O) 3.34 0.06 -0.13", "O 163 (In3Zn) 3.53 0.25 -0.17", "In 11 (6 O) 3.61 0.17 0.17", "O 110 (In2Zn2) 3.96 -0.25 -0.32", "O 84 (In3) 3.98 -0.34 -0.11"]}, "initial-state_shifts_in_r²SCAN_of_the_cell's_95_O": {"mean_change_from_the_perfect_film_of_the_12_within_4_Å_eV": -0.09, "greatest_eV": {"here": 0.98, "at_the_same_sites_in_the_perfect_film": 1.08}, "number_over_+0.8_eV": {"here": 1, "at_the_same_sites_in_the_perfect_film": 2}}, "rough_addition_to_the_shifts_beside_the_defect_if_it_were_alone,_with_no_background_or_free_carriers,_as_a_point_charge_in_the_film's_calculated_static_permittivity_eV": 0.36, "mean_seconds_for_one_hole_on_16_vCPUs,_with_the_last_two_starting_from_r²SCAN's_orbitals": {"the start in PBEsol": 210, "r²SCAN": 370, "LAK": 451, "HSE06": 2108}, "run_times": ["r²SCAN ground state, with core levels and field gradients, in VASP, 2 runs (167 to 168 atoms): 577 to 593 s each on 16 vCPUs (AMD EPYC, Intel Xeon).", "single points with a core hole in r²SCAN, then LAK, then HSE06, in VASP, 2 runs (167 atoms): 2,258 to 4,026 s each on 16 vCPUs (AMD EPYC, Intel Xeon).", "LAK ground state, with core levels and field gradients, in VASP (167 atoms): 995 s on 16 vCPUs (AMD EPYC).", "HSE06 ground state, with core levels and field gradients, in VASP (167 atoms): 2,940 s on 16 vCPUs (Intel Xeon)."]}